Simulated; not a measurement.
{"formula": "C20H18O8", "space_group": "P-1", "property": "refractive index and optical absorption", "method": {"name": "r²SCAN+rVV10 by independent particles, moved to HSE06's gap, without excitons, local fields, phonons or spin–orbit coupling", "program": "dft", "known_error": "In our tests on three crystals of molecules or rare-gas atoms the refractive index was 6 to 9% too high, partly because their relaxed cells are denser than the measured ones."}, "notes": ["Local fields, which are strong in a molecule or a molecular ion, would lower the index most along its bonds, and can halve the birefringence, though they hardly changed a carbonate's.", "The onsets rest on HSE06's gap, which is too narrow in such crystals, and leave out excitons, which lower a real edge and so take back much of that error, or reverse it. In our two tests, that gap lay 0.3 and 0.4 eV above the measured edge of absorption.", "Coordinates of k are in the reciprocal axes of the conventional cell."], "caution": "The crystal's structure or ground state is in some doubt; see the notes after the results.", "structure": {"cell": {"a": 6.622, "b": 7.678, "c": 9.201, "alpha": 66.39, "beta": 69.65, "gamma": 81.24}, "sites": [["C", "2i", 0.0023, 0.3131, 0.1763], ["C", "2i", 0.0136, 0.8544, 0.4422], ["C", "2i", 0.0312, 0.5367, 0.7572], ["C", "2i", 0.1806, 0.0533, 0.5175], ["C", "2i", 0.1881, 0.7386, 0.8498], ["C", "2i", 0.1969, 0.9069, 0.4588], ["C", "2i", 0.225, 0.4521, 0.7194], ["C", "2i", 0.3087, 0.9145, 0.962], ["C", "2i", 0.3839, 0.6526, 0.809], ["C", "2i", 0.4115, 0.5114, 0.7381], ["H", "2i", 0.0286, 0.7413, 0.3967], ["H", "2i", 0.1101, 0.5024, 0.2565], ["H", "2i", 0.2512, 0.339, 0.6722], ["H", "2i", 0.2372, 0.018, 0.0191], ["H", "2i", 0.3232, 0.0923, 0.5292], ["H", "2i", 0.3609, 0.7865, 0.0499], ["H", "2i", 0.3855, 0.7188, 0.379], ["H", "2i", 0.4452, 0.9736, 0.8499], ["H", "2i", 0.4757, 0.3125, 0.1735], ["O", "2i", 0.1409, 0.8676, 0.9185], ["O", "2i", 0.1795, 0.2381, 0.1371], ["O", "2i", 0.3874, 0.8195, 0.4237], ["O", "2i", 0.4065, 0.5636, 0.3055]], "relaxed_in": "r²SCAN+rVV10", "starting_structure": "a measured one from the Crystallography Open Database"}, "values": {"refractive_index_at_long_wavelengths": 2.12, "electronic_permittivity": 4.63, "refractive_index_at_589_nm": 1.82, "refractive_index_at_589_nm_by_polarisation": {"at 48° from c": 1.0, "at 40° from a": 1.86, "at 51° from a": 2.55}, "birefringence_at_long_wavelengths": 0.811, "birefringence_at_589_nm": 1.549, "abbe_number": null, "onset_of_direct_absorption_at_1_per_μm_eV": 1.36, "onset_above_band_gap_eV": 0.06, "onset_of_direct_absorption_at_10_per_μm_eV": 1.41, "direct_absorption_at_589_nm_per_μm": 7.9, "efficiency_of_an_ideal_solar_cell_0.5_μm_thick_by_direct_absorption_percent": 31.5}, "ground_state": {"method": "r²SCAN+rVV10", "program": "dft", "energy_above_hull_meV_per_atom": 277, "magnetic_order": "none"}, "notes_on_the_results": {"notes": ["Every transition is moved up by 0.49 eV, which makes the least direct gap 1.36 eV, as in HSE06. The band gap in HSE06 is 1.30 eV, and without phonons nothing is absorbed between the two.", "The transition across r²SCAN+rVV10's least direct gap, at the zone-boundary point k = (0.5, 0.5, 0), is weak: its Kane energy 2|p|²/m is 0.42 eV, as a mean over polarisations. The first transition at that point whose mean Kane energy is 1 eV or more lies 2.32 eV higher. But absorption is strong just above that gap, so the transition across the least direct gap doesn't describe the edge.", "Some polarisation reaches 1 per μm at 1.36 eV, and each has done so by 3.47 eV. But they don't all reach it at once until 4.10 eV.", "Up to 8 eV, the mean ε₂, smoothed by 0.1 eV, has 6 peaks, of which the lowest in energy and the most prominent are 6.0 at 1.5 eV, 4.0 at 4.3 eV, 2.8 at 5.6 eV and 2.3 at 6.4 eV.", "Light of 589 nm lies above the direct gap, so the index there is the real part of a complex one, which we haven't tested and which can change fast with the wavelength. The mean index doesn't rise from 656 nm to 486, where it is 1.58 and 1.47, so it has no Abbe number.", "The mean indices, the absorption, its onsets and the efficiency are from n and k averaged over the three principal polarisations, whose permittivities are the eigenvalues of the complex tensor. The electronic permittivity is the mean of those eigenvalues in the static limit, and so needn't be the mean index squared. At 589 nm the three polarisations have indices of 1.14, 1.86 and 2.46, and coefficients 4πk/λ of 17, 0.47 and 5.9 per μm. The principal polarisations aren't all linear here, so their indices differ from those of linear ones, which give the birefringence. The onsets that are given for single polarisations are for linear ones, which needn't be these. Where the polarisations differ much, a real film or powder can be far from their mean, depending on its grains' size and orientation.", "Sunlight (AM1.5G) offers 35.8 mA/cm² above the band gap of 1.30 eV, of which a film 500 nm thick on a mirror, with no reflection at its front, absorbs 34.1 by direct transitions. With only the radiative loss of a perfect absorber with that gap, a film's efficiency would be 31.5%.", "The remaining notes are on the crystal's structure and ground state.", "Its volume ends 9% smaller than in the measured structure from which it began. The calculation leaves out thermal and zero-point expansion.", "In our tests on crystals of molecules, so narrow a gap in r²SCAN+rVV10 was typically 25 to 40% narrower than HSE06's, which may itself be too narrow."]}, "run_times": {"this_property": ["HSE06 single point with band energies (46 atoms, 45 k-points, bands at 8 k-points): 46 s on 32 vCPUs (Intel Xeon).", "r²SCAN+rVV10 single point with independent-particle optics (46 atoms, 96 k-points, 177 bands, k·p interpolation between the k-points): 70 s on 16 vCPUs (Intel Xeon).", "r²SCAN+rVV10 single point with independent-particle optics (46 atoms, 96 k-points, 1 k-point for the optics, 55 empty bands): 34 s on 16 vCPUs (AMD EPYC).", "Together these used 52 vCPU-minutes."]}}